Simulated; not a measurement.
{"property": "how strain changes a hop's barrier", "host": "zinc-blende ZnSe", "formula": "ZnSe", "defect": "an interstitial Cl", "symbol": "Cl_i", "method": "Plane-wave PAW DFT, in a supercell of 256 sites with one k-point away from Γ, Gaussian smearing of 0.01 eV and no symmetry, at 0 K and without vibrations, dispersion or spin–orbit coupling. The starts are the lowest form and the highest saddle of the lowest path for long-range travel that a search with elastic bands had found in r²SCAN, without strain and with an older build. r²SCAN relaxed the atoms to 0.005 eV/Å without strain, and to 0.01 at each strain of the series. The saddle, to twice those forces, came from a minimum-mode search that tested its curvature and order once but not its ends, and was mostly followed by relaxations across that mode and our own Newton steps along it. HSE06 and PBEsol each moved the atoms again, without strain. Each method has its own lattice and elastic constants, and its cutoff's middle is 450 eV in r²SCAN, 390 eV in HSE06 and 390 eV in PBEsol. Each relaxed cell was searched for lower electronic states. A strained one starts from the unstrained structure and magnetic order, so another form may come lower under strain. Dipoles come from the stress less the perfect supercell's, averaged over the defect's own symmetry. Charged formation energies have Kumagai and Oba's correction, with r²SCAN's static permittivity and its slope in the strain. Their dipoles take the band edge's own slope, in place of the program's estimated offset. A barrier is a plain difference of energies.", "known_error": "This kind missed its check against measurements. The main methods missed five measured migration volumes, all small, by 93% of their mean size on average. Only one was in a host with a gap, germanium, where r²SCAN has the right sign but over twice the size. No saddle's anisotropy was checked. A migration volume can depend on the supercell's size, mostly in oxides and Ge. In r²SCAN a larger supercell changed 13 of 77 migration volumes by over 10% and 0.5 Å³, with a median of 19% among those. Ten of them were among the 32 in oxides, and two among the five in Ge.", "definitions": "Strain and stress are positive in tension. The conventional cell's a lies along x and its b in the plane of x and y, and tensors are listed as xx, yy, zz, yz, xz and xy. The elastic dipole is minus the formation energy's slope in the strain, with the atoms' chemical potentials fixed. The relaxation volume is that energy's slope in the pressure, where 1 Å³ is 6.24 meV/GPa. It's the crystal's change of volume at a fixed number of sites. An atom's listed neighbours are only its nearest, and may leave out bonds that are over about a tenth longer. A charged defect's values depend on where its electrons go, and have the Fermi level tied to the valence band's top unless they name the conduction band. Where a strain splits either edge, dipoles and slopes take its mean. The barrier is the saddle's energy over the lowest form's, which needn't lie beside it, and leaves out the defect's formation. The migration dipole is the saddle's less the mean over the lowest form's orientations, and a positive migration volume means that pressure raises the barrier. Under biaxial strain the crystal is a film on the named plane with a free face, and under uniaxial stress a bar along the named direction with free sides, both by linear elasticity. Slopes are for the printed orientation under each equivalent plane or direction. The series takes at each sign the one that lowers the energy most, as if the defect could turn, and does so for the form and the saddle separately, so it gives the easiest copy of this hop, which needn't be enough for long-range travel. The barrier's slopes hold only while a strain splits the lowest form's orientations by less than kT.", "notes": ["Another saddle on the path lay within 0.15 eV of this one, and could become the highest under strain.", "Another form lay within 0.15 eV of the lowest, and could fall below it under strain.", "This charge needn't be the stable one at a given Fermi level."], "host_crystal": {"space_group": "F-43m", "a_b_c_Å": {"r²SCAN": [5.667, 5.667, 5.667], "HSE06": [5.701, 5.701, 5.701], "PBEsol": [5.634, 5.634, 5.634]}, "volume_per_atom_Å3": {"r²SCAN": 22.74, "HSE06": 23.16, "PBEsol": 22.35}, "bulk_modulus_GPa": {"r²SCAN": 65, "HSE06": 62, "PBEsol": 65}, "elastic_constants_in_r²SCAN_GPa": {"C11": 90, "C12": 53, "C44": 41}, "band_gap_eV": {"r²SCAN": 1.88, "HSE06": 2.34, "PBEsol": 1.24}, "gap_under_pressure_meV_per_GPa": {"r²SCAN": 65.6, "HSE06": 72.1, "PBEsol": 60.9}}, "lowest_form": {"charge": 1, "net_spin_μB": 0, "structure_in_r²SCAN": {"point_group_within_0.04_Å": "m", "in_words": "One Cl has 1 Zn at 2.41 Å, 2 Zn at 2.59 Å and 1 Se at 2.77 Å, and lies 0.77 Å from a site of Se, which in the perfect crystal has 4 neighbours at a mean 2.45 Å. One Zn has 3 Se at 2.31 to 2.34 Å, and lies 0.76 Å from a site of Zn, which in the perfect crystal has 4 neighbours at a mean 2.45 Å. One Se lies between the sites, with 1 Zn at 2.31 Å, 1 Se at 2.38 Å and 1 Cl at 2.77 Å. The host's other largest moves are Se by 0.52 Å, Zn by 0.33 Å, Se by 0.30 Å and Se by 0.30 Å.", "nearest_atoms_Å": ["Zn -1.58 -0.64 -0.64", "Se 0.73 -0.66 -0.66", "Cl 0.86 1.29 1.29", "Se -2.50 -2.16 0.89", "Se -2.50 0.89 -2.16", "Se 0.92 -2.34 -2.34", "Zn -0.96 2.41 2.41", "Zn 2.15 2.26 -0.73", "Zn 2.15 -0.73 2.26"]}, "Bader_charges_and_volumes_in_r²SCAN": "Cl -0.65 e and 26.2 Å³; Zn +0.79 e and 16.8 Å³; Se -0.38 e and 27.2 Å³; the perfect host's Se -0.84 e and 30.9 Å³; the perfect host's Zn +0.84 e and 14.6 Å³", "elastic_dipole_eV": {"r²SCAN": [16.7, 11.1, 11.1, 2.4, -1.3, -1.3], "HSE06": [16.0, 10.6, 10.6, 2.3, -1.3, -1.3], "PBEsol": [15.6, 10.2, 10.2, 1.9, -1.3, -1.3]}, "relaxation_volume_Å3": {"r²SCAN": 31.8, "HSE06": 32.0, "PBEsol": 29.5}, "relaxation_volume_with_the_Fermi_level_at_the_conduction_band_Å3": {"r²SCAN": 42.3, "HSE06": 43.5, "PBEsol": 39.3}}, "saddle": {"charge": 1, "net_spin_μB": 0, "structure_in_r²SCAN": {"point_group_within_0.04_Å": "mm2", "in_words": "One Cl lies between the sites, with 1 Se at 2.18 Å and 2 Zn at 2.54 Å. One Se has 1 Cl at 2.18 Å and 2 Zn at 2.46 Å, and lies 0.92 Å from a site of Se, which in the perfect crystal has 4 neighbours at a mean 2.45 Å. The host's other largest moves are Zn by 0.63 Å, Zn by 0.63 Å, Zn by 0.43 Å and Zn by 0.43 Å.", "nearest_atoms_Å": ["Se 0.00 -1.09 0.00", "Cl 0.00 1.09 0.00", "Zn -1.65 -1.87 -1.65", "Zn 1.65 -1.87 1.65", "Zn 1.75 1.67 -1.75", "Zn -1.75 1.67 1.75"]}, "Bader_charges_and_volumes_in_r²SCAN": "Cl -0.44 e and 23.4 Å³; Se -0.16 e and 28.1 Å³", "elastic_dipole_eV": {"r²SCAN": [11.5, 15.5, 11.5, 0.0, 0.2, 0.0], "HSE06": [11.2, 14.8, 11.2, 0.0, 0.2, 0.0], "PBEsol": [11.0, 14.7, 11.0, 0.0, 0.4, 0.0]}, "relaxation_volume_Å3": {"r²SCAN": 31.5, "HSE06": 31.9, "PBEsol": 30.2}, "relaxation_volume_with_the_Fermi_level_at_the_conduction_band_Å3": {"r²SCAN": 42.0, "HSE06": 43.5, "PBEsol": 39.9}}, "hop": {"largest_moves_between_its_ends": "Se by (0.7, -0.8, -1.8) Å and Cl by (-0.7, -0.4, 0.4) Å", "barrier_eV": {"r²SCAN": 0.56, "HSE06": 0.58, "PBEsol": 0.54}, "migration_dipole_eV": {"r²SCAN": [-1.4, 2.5, -1.4, 0.0, 0.2, 0.0], "HSE06": [-1.2, 2.4, -1.2, 0.0, 0.2, 0.0], "PBEsol": [-1.0, 2.7, -1.0, 0.0, 0.4, 0.0]}, "migration_volume_Å3": {"r²SCAN": -0.3, "HSE06": 0.0, "PBEsol": 0.7}, "slopes_of_the_barrier": {"meV_per_%_of_biaxial_strain": {"(0 0 1), (1 0 0)": {"r²SCAN": -27, "HSE06": -26, "PBEsol": -29}, "(0 1 0)": {"r²SCAN": 58, "HSE06": 51, "PBEsol": 52}}, "meV_per_%_of_strain_under_uniaxial_stress": {"[1 1 0], [1 -1 0], [0 1 1], [0 1 -1]": {"r²SCAN": -14, "HSE06": -13, "PBEsol": -15}, "[1 0 -1]": {"r²SCAN": 32, "HSE06": 28, "PBEsol": 30}, "[1 0 1]": {"r²SCAN": 27, "HSE06": 24, "PBEsol": 23}}}, "classical_rates_with_an_assumed_prefactor_of_1e13_per_s": {"at_400_°C": {"log10_of_hops_per_s": {"r²SCAN": 8.8, "HSE06": 8.7, "PBEsol": 9.0}, "factor_at_1_GPa_of_pressure": {"r²SCAN": 1.0, "HSE06": 1.0, "PBEsol": 0.93}, "range_of_the_methods_in_decades": 0.3}}}, "agreement_of_the_methods": "Each of the defect's volumes and slopes has 3 methods. Of the 10 that aren't close to zero, they differ on the sign of 1 (the migration volume), and their range is a median 11% of the largest size.", "series_in_r²SCAN": {"hydrostatic_pressure": {"volume_change_%": [-1.5, 0.0, 1.5], "pressure_GPa": [1.01, 0.0, -0.94], "lowest_form": {"mean_distance_from_Cl_to_its_3_nearest_Zn_Å": [2.512, 2.528, 2.544]}, "saddle": {"mean_distance_from_Cl_to_its_1_nearest_Se_Å": [2.175, 2.179, 2.181]}, "barrier_eV": [0.561, 0.563, 0.565]}, "biaxial_strain_on_(0 0 1)_unless_another_is_named": {"strain_%": [-2.0, -1.0, 0.0, 1.0, 2.0], "stress_GPa": [-1.73, -0.84, 0.0, 0.78, 1.52], "volume_change_per_unit_strain": 0.83, "lowest_form": {"plane": ["(1 0 0)", "(1 0 0)", null, "(0 0 1)", "(0 0 1)"], "mean_distance_from_Cl_to_its_3_nearest_Zn_Å": [2.507, 2.517, 2.528, 2.539, 2.56]}, "saddle": {"plane": ["(0 1 0)", "(0 1 0)", null, "(0 0 1)", "(0 0 1)"], "mean_distance_from_Cl_to_its_1_nearest_Se_Å": [2.176, 2.177, 2.179, 2.18, 2.183]}, "barrier_eV": [0.595, 0.582, 0.563, 0.582, 0.614]}, "uniaxial_stress_along_[1 1 0]_unless_another_is_named": {"strain_%": [-1.0, 0.0, 1.0], "stress_GPa": [-0.83, 0.0, 0.8], "volume_change_per_unit_strain": 0.42, "lowest_form": {"direction": ["[0 1 -1]", null, "[1 -1 0]"], "mean_distance_from_Cl_to_its_3_nearest_Zn_Å": [2.518, 2.528, 2.541]}, "saddle": {"direction": ["[1 0 -1]", null, "[1 1 0]"], "mean_distance_from_Cl_to_its_1_nearest_Se_Å": [2.178, 2.179, 2.18]}, "barrier_eV": [0.595, 0.563, 0.585]}}, "run_times": ["r²SCAN relaxation and search for lower states of the perfect supercell, in the DFT code (256 atoms): 343 s on 32 vCPUs (Intel Xeon).", "r²SCAN relaxation and search for lower states, in the DFT code (257 atoms): 710 s on 32 vCPUs (AMD EPYC 9755).", "r²SCAN relaxations and searches for lower states under strain of the perfect supercell, in the DFT code, 8 runs (256 atoms): 743 to 1,732 s each on 32 vCPUs (AMD EPYC 9755, Intel Xeon 6975P-C).", "r²SCAN relaxations and searches for lower states under strain, in the DFT code (257 atoms): 5,096 s on 32 vCPUs (AMD EPYC 9755).", "r²SCAN saddle search and search for lower states, in the DFT code (257 atoms): 3,789 s on 32 vCPUs (Intel Xeon 6975P-C).", "r²SCAN saddle searches and searches for lower states under strain, in the DFT code (257 atoms): 4,221 s on 32 vCPUs (Intel Xeon 6975P-C).", "HSE06 relaxation and search for lower states of the perfect supercell, in the DFT code (256 atoms): 89 s on one H100.", "HSE06 relaxation and search for lower states, in the DFT code (257 atoms): 113 s on one H100.", "HSE06 saddle search and search for lower states, in the DFT code (257 atoms): 110 s on one H100.", "PBEsol relaxation and search for lower states of the perfect supercell, in the DFT code (256 atoms): 365 s on 32 vCPUs (AMD EPYC 9755).", "PBEsol relaxation and search for lower states, in the DFT code (257 atoms): 401 s on 32 vCPUs (Intel Xeon 6975P-C).", "PBEsol saddle search and search for lower states, in the DFT code (257 atoms): 377 s on 32 vCPUs (AMD EPYC 9755)."]}